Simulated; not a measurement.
{"formula": "CaAc4Se7", "space_group": "Cm", "property": "relaxed structure and formation energy", "method": {"name": "r²SCAN+rVV10", "program": "dft", "known_error": "On compounds with a large volume per atom in our tests, it missed measured formation enthalpies by 0.06 eV per atom and volumes by 1.7% on average."}, "notes": ["A learned potential took the relaxation's first steps, and DFT finished it. No distortion of lower symmetry was looked for, except any that an order of spins or orbitals brings, so the crystal may be unstable against one.", "The values with spin–orbit coupling rest on a further run, with no atom moved. All the others leave it out.", "The hull is built from a list of measured and predicted phases of these elements, in the same method. Most of those were relaxed by a learned potential and then loosely by DFT, which in a few left the potential's cell as it was.", "A label such as Ac1 counts that element's sites, in the structure's order.", "The formation energy is relative to fcc Ca, fcc Ac and trigonal Se.", "Our list of phases has no other structure of this formula, so none was compared.", "Actinium has no stable isotope, so this crystal is radioactive.", "The gap in r²SCAN+rVV10 is typically 20 to 30% too narrow, by our tests."], "structure": {"cell": {"a": 14.387, "b": 4.333, "c": 12.715, "beta": 105.75}, "sites": [["Ca", "2a", 0, 0, 0], ["Ac", "2a", 0.1229, 0, 0.4183], ["Ac", "2a", 0.229, 0, 0.8586], ["Ac", "2a", 0.4312, 0, 0.6331], ["Ac", "2a", 0.8174, 0, 0.2277], ["Se", "2a", 0.0813, 0, 0.6384], ["Se", "2a", 0.1602, 0, 0.1958], ["Se", "2a", 0.3883, 0, 0.0766], ["Se", "2a", 0.4616, 0, 0.3792], ["Se", "2a", 0.5967, 0, 0.9079], ["Se", "2a", 0.7835, 0, 0.4767], ["Se", "2a", 0.8537, 0, 0.7819]], "relaxed_in": "r²SCAN+rVV10", "before_relaxation": {"source": "a calculated one from the Alexandria database", "space_group": "Cm", "cell": {"a": 14.498, "b": 4.354, "c": 12.797, "beta": 105.58}, "sites": [["Ca", "2a", 0, 0, 0], ["Ac", "2a", 0.1237, 0, 0.4186], ["Ac", "2a", 0.2286, 0, 0.8577], ["Ac", "2a", 0.4318, 0, 0.6329], ["Ac", "2a", 0.8184, 0, 0.2292], ["Se", "2a", 0.0806, 0, 0.638], ["Se", "2a", 0.1619, 0, 0.1967], ["Se", "2a", 0.3866, 0, 0.0761], ["Se", "2a", 0.463, 0, 0.3793], ["Se", "2a", 0.5958, 0, 0.905], ["Se", "2a", 0.7839, 0, 0.4766], ["Se", "2a", 0.8534, 0, 0.7816]]}}, "values": {"formation_energy_eV_per_atom": -2.318, "energy_above_hull_meV_per_atom": 59, "cohesive_energy_eV_per_atom": 5.36, "band_gap_eV": 1.52, "gap_is_direct": false, "least_direct_gap_eV": 1.8, "density_g_per_cm3": 6.53, "volume_Å3_per_atom": 31.78, "magnetic_order": "none", "formation_energy_with_spin_orbit_eV_per_atom": -2.313, "band_gap_with_spin_orbit_eV": 1.46, "least_direct_gap_with_spin_orbit_eV": 1.78, "dimensions_of_bonding": 3, "is_polar": true, "nearest_neighbours_Å": {"Ca–Se": 2.9, "Ac–Se": 3.02}, "neighbours": {"Ca": "6 Se at 2.90 to 3.01 Å [CaSe₆ octahedron, angles 85 to 95°]", "Ac1 and Ac2": "6 Se at 3.02 to 3.13 Å [AcSe₆ octahedron, angles 80 to 100°]", "Ac3": "8 Se at 3.05 to 3.66 Å", "Ac4": "7 Se at 3.08 to 3.33 Å", "Se1": "4 Ac (2 at 3.02 and 2 at 3.05 Å)", "Se2": "1 Ca at 2.90 Å and 3 Ac (1 at 3.02 and 2 at 3.08 Å)", "Se3": "2 Ca at 3.01 Å and 3 Ac (1 at 3.08 and 2 at 3.24 Å)", "Se4 and Se6": "5 Ac at 3.11 to 3.37 Å", "Se5": "2 Ca at 2.98 Å and 3 Ac (2 at 3.06 and 1 at 3.66 Å)", "Se7": "1 Ca at 2.99 Å and 4 Ac (2 at 3.13 and 2 at 3.26 Å)"}, "lowest_mixture_of_other_formulas": [{"formula": "Ac2Se3", "space_group": "Pnma", "share_of_atoms": 0.833, "formation_energy_eV_per_atom": -2.384, "structure_is_by_analogy": true}, {"formula": "CaSe", "space_group": "Fm-3m", "share_of_atoms": 0.167, "formation_energy_eV_per_atom": -2.337, "structure_is_from": "the Materials Project"}], "energy_above_that_mixture_meV_per_atom": 59}, "notes_on_the_results": {"notes": ["Through its 6 Se, Ca shares edges with 2 Ca and 6 Ac, and corners with 7 Ac. Through its 6 to 8 Se, each Ac shares faces with 0 to 2 Ac, edges with 0 to 3 Ca and 5 to 8 Ac, and corners with 0 to 4 Ca and 4 to 5 Ac.", "No moments survive from a start with parallel spins.", "The band gap is indirect, from Γ to the zone-boundary point k = (1, 0, 0). The least direct gap lies at a point near k = (0.86, 0, −0.13). Here k is in the reciprocal axes of the conventional cell."]}, "run_times": {"relaxation_and_ground_state": ["The learned potential PET-MAD, first guess at the structure, which DFT may not use (12 atoms): 14 s on 4 vCPUs (AMD EPYC).", "r²SCAN+rVV10 single point, 2 runs (12 atoms): 1.7 min (25 k-points) and 5.0 min (36 k-points, spin-polarised) on 4 vCPUs (Intel Xeon).", "r²SCAN+rVV10 single point (12 atoms, 120 k-points): 21 s on 16 vCPUs (AMD EPYC).", "r²SCAN+rVV10 relaxation (12 atoms, 36 k-points, 8 steps): 2.9 min on 16 vCPUs (Intel Xeon).", "r²SCAN+rVV10 single point with band energies, 3 runs (12 atoms, 36 k-points): from 28 s (bands at 66 k-points) to 73 s (bands at 22 k-points) on 16 vCPUs, summing to 2.3 min.", "r²SCAN+rVV10+SOC single point with band energies (12 atoms, 25 k-points, bands at 13 k-points): 2.2 min on 16 vCPUs (Intel Xeon).", "Together these used 2.5 vCPU-hours."]}}